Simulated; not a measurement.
{"formula": "ZrO2", "space_group": "P2_1/c", "property": "relaxed structure and ground state", "method": {"name": "PBEsol", "program": "dft", "in_general": "The crystal is relaxed with density functional theory in a plane-wave PAW code, using PBEsol, a GGA functional, with spin. DFT starts from a learned potential's guess (PET-MAD or PET-OMat) where that lies near the starting structure, and from the starting structure too where the guess goes far. A few collinear magnetic orders are tried wherever a moment survives, and the relaxation keeps the starting symmetry unless such an order lowers it. All this is at 0 K, for perfectly ordered crystals, without zero-point energy, spin–orbit coupling, a Hubbard U or long-range dispersion forces."}, "values": {"volume_Å3_per_atom": 11.63, "density_g_per_cm3": 5.87, "formation_energy_eV_per_atom": -3.522, "band_gap_eV": 3.59, "least_direct_gap_eV": 3.64, "magnetic_order": "none"}, "structure": {"cell": {"a": 5.128, "b": 5.211, "c": 5.296, "beta": 99.61}, "sites": [["Zr", "4e", 0.2228, 0.0433, 0.2906], ["O", "4e", 0.0514, 0.7423, 0.5204], ["O", "4e", 0.43, 0.1635, 0.6587]], "relaxed_in": "PBEsol", "starting_structure": "a measured one from the Crystallography Open Database", "before_relaxation": {"space_group": "P2_1/c", "cell": {"a": 5.148, "b": 5.21, "c": 5.316, "beta": 99.21}, "sites": [["Zr", "4e", 0.2247, 0.0399, 0.2909], ["O", "4e", 0.051, 0.7401, 0.522], ["O", "4e", 0.432, 0.171, 0.658]]}}, "measured": ["Measured at 298 K: a = 5.148 Å, b = 5.210 Å, c = 5.316 Å and β = 99.21° (Suzuki-Muresan et al., Journal of Applied Crystallography, 2010; COD 2300296). The relaxed volume is 0.9% smaller. In the measured cell, the relaxed fractional coordinates put every atom within 0.05 Å of its measured place."], "notes_on_the_results": {"notes": ["Relaxed ZrO₂: space group P2_1/c, 12 atoms in the primitive cell, 11.63 Å³ per atom, 5.87 g/cm³", "Neighbours: Zr has 7 O at 2.05 to 2.25 Å. O1 has 4 Zr at 2.15 to 2.25 Å. O2 has 3 Zr (1 at 2.05, 1 at 2.06 and 1 at 2.15 Å). The shortest Zr–Zr distance is 3.33 Å.", "Formation energy: −3.522 eV per atom, from hcp Zr (space group P6_3/mmc) and O₂ molecules.", "Magnetism: no moments survive from a start with parallel spins.", "Band gap (PBEsol): 3.59 eV, indirect, from Γ to the zone-boundary point k = (0.5, 0, 0). The least direct gap is 3.64 eV, at a point near k = (0.45, 0, 0.14). Here k is in the reciprocal axes of the conventional cell."]}, "run_times": {"this_calculation": ["PBEsol single point, 2 runs (12 atoms): 12 s (280 k-points) and 14 s (72 k-points, spin-polarised) on 4 vCPUs (Intel Xeon).", "PBEsol relaxation (12 atoms, 72 k-points, 8 steps): 32 s on 4 vCPUs (Intel Xeon).", "PBEsol single point with band energies, 3 runs (12 atoms, 72 k-points): from 5 s (bands at 10 k-points) to 14 s (bands at 147 k-points) on 4 vCPUs (Intel Xeon), summing to 25 s.", "Together these used 5.5 vCPU-minutes."]}}